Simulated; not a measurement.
{"formula": "Se3S2", "space_group": "Cc", "property": "electronic permittivity and Born charges", "method": {"name": "HSE06 perturbation theory, with the ions held, on the structure from r²SCAN+rVV10", "program": "dft", "known_error": "In our tests of HSE06 on 19 crystals without moments, the electronic permittivity was typically 2% from the measured one, and at worst 35% too low."}, "notes": ["Those differ slightly, which adds to the error of any difference between the runs, and can by itself fail a check.", "The indices and the reflectance, at normal incidence, hold well below the gap and above the vibrations, and the polarisability is by Clausius and Mossotti's relation. A single permittivity is a mean over directions, and the single index and the reflectance follow from the mean electronic permittivity. The principal indices are listed lowest first, and the birefringence is their spread.", "Tensors have x along a and y in the plane of a and b, and a Born tensor is that of the atom at its site's listed position, with a row for each direction of the field. An element's sites are numbered in the structure's order.", "The structure's stability wasn't tested in HSE06.", "The remaining notes are on the crystal's structure and ground state.", "The gap in r²SCAN+rVV10 is typically 20 to 30% too narrow, by our tests."], "caution": "The crystal's structure or ground state is in some doubt; see the notes after the results.", "values": {"electronic_permittivity": 4.84, "refractive_index": 2.2, "principal_refractive_indices": [1.927, 2.23, 2.418], "birefringence": 0.491, "reflectance_below_the_gap": 0.141, "electronic_polarisability_Å3_per_formula_unit": 21.8, "electronic_permittivity_tensor": [[5.31, 0, 0.43], [0, 3.71, 0], [0.43, 0, 5.51]], "born_charges_e": [{"site": "Se1", "mean": 0.21, "tensor": [[-0.06, 0.46, -0.03], [0.28, 0.02, -0.22], [-0.2, -0.03, 0.68]]}, {"site": "Se2", "mean": 0.34, "tensor": [[0.92, -0.14, 0.09], [0.14, 0.31, -0.16], [0.04, -0.08, -0.22]]}, {"site": "Se3", "mean": -0.06, "tensor": [[-0.26, 0.13, 0.24], [0, -0.11, 0.06], [-0.01, -0.08, 0.19]]}, {"site": "S1", "mean": -0.23, "tensor": [[-0.36, 0.41, -0.33], [-0.07, -0.11, -0.13], [0.05, 0.06, -0.23]]}, {"site": "S2", "mean": -0.26, "tensor": [[-0.25, 0.04, 0.03], [0.11, -0.11, -0.33], [0.12, 0.33, -0.42]]}]}, "structure": {"cell": {"a": 8.909, "b": 13.42, "c": 5.981, "beta": 114.75}, "sites": [["Se", "4a", 0, 0.0622, 0], ["Se", "4a", 0.1406, 0.3355, 0.477], ["Se", "4a", 0.368, 0.1548, 0.9423], ["S", "4a", 0.2218, 0.179, 0.5437], ["S", "4a", 0.3651, 0.4371, 0.1092]], "relaxed_in": "r²SCAN+rVV10", "starting_structure": "a calculated one from the Open Quantum Materials Database"}, "ground_state": {"method": "r²SCAN+rVV10", "program": "dft", "energy_above_hull_meV_per_atom": 121, "magnetic_order": "none"}, "notes_on_the_results": {"notes": ["The field's first k-mesh was too coarse, so HSE06's response is from a finer one.", "The remaining notes are on the crystal's structure and ground state.", "The crystal's relaxation moved far from the starting structure."]}, "run_times": {"this_property": ["HSE06 single point (10 atoms, 16 k-points): 12 s on 16 vCPUs (AMD EPYC).", "HSE06 DFPT permittivity and Born charges with their ground state (10 atoms, 16 k-points): 13 min on 16 vCPUs (AMD EPYC).", "r²SCAN DFPT permittivity and Born charges with their ground state (10 atoms, 16 k-points): 58 s on 16 vCPUs (AMD EPYC).", "r²SCAN DFPT permittivity and Born charges with their ground state (10 atoms, 54 k-points, further k-points of its own for the field's response): 38 s on 16 vCPUs (AMD EPYC).", "HSE06 DFPT permittivity and Born charges with their ground state (10 atoms, 75 k-points, further k-points of its own for the field's response): 2.6 min on 32 vCPUs (AMD EPYC).", "Together these used 5.4 vCPU-hours."]}}